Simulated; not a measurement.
{"formula": "NaBe2GaF8", "space_group": "C2/m", "property": "relaxed structure and formation energy", "method": {"name": "r²SCAN", "program": "dft", "known_error": "On oxides and halides in our tests, it missed measured formation enthalpies by 0.07 eV per atom and volumes by 1% on average. Its competing phases and elements may have used any of our builds. Put on one zero, their energies agreed within 0.13 meV per atom in nine of ten, but about one magnetic run in fifty ended in another state."}, "notes": ["A learned potential took the relaxation's first steps, and DFT finished it. No distortion of lower symmetry was looked for, except any that an order of spins or orbitals brings, so the crystal may be unstable against one.", "The hull is built from a list of measured and predicted phases of these elements, in the same method. Most of those were relaxed by a learned potential and then loosely by DFT, which in a few left the potential's cell as it was.", "A label such as F1 counts that element's sites, in the structure's order.", "The formation energy is relative to bcc Na, hcp Be, α-Ga and F₂ molecules.", "Our list of phases has no other structure of this formula, so none was compared.", "The gap of a halide in r²SCAN is typically 25 to 35% too narrow, by our tests."], "structure": {"cell": {"a": 7.773, "b": 5.231, "c": 6.933, "beta": 89.36}, "sites": [["Na", "2a", 0, 0, 0], ["Be", "4i", 0.3608, 0, 0.2763], ["Ga", "2c", 0, 0, 0.5], ["F", "4i", 0.2372, 0, 0.4576], ["F", "4i", 0.2776, 0, 0.0878], ["F", "8j", 0.0228, 0.2519, 0.6963]], "relaxed_in": "r²SCAN", "before_relaxation": {"source": "a calculated one from the Alexandria database", "space_group": "C2/m", "cell": {"a": 7.96, "b": 5.295, "c": 7.077, "beta": 90.06}, "sites": [["Na", "2a", 0, 0, 0], ["Be", "4i", 0.3559, 0, 0.2763], ["Ga", "2c", 0, 0, 0.5], ["F", "4i", 0.2335, 0, 0.4533], ["F", "4i", 0.2742, 0, 0.0891], ["F", "8j", 0.0283, 0.2529, 0.6953]]}}, "values": {"formation_energy_eV_per_atom": -3.203, "energy_above_hull_meV_per_atom": 39, "cohesive_energy_eV_per_atom": 4.75, "band_gap_eV": 6.61, "gap_is_direct": false, "least_direct_gap_eV": 6.64, "density_g_per_cm3": 3.1, "volume_Å3_per_atom": 11.75, "magnetic_order": "none", "dimensions_of_bonding": 3, "is_polar": false, "nearest_neighbours_Å": {"Be–F": 1.46, "Ga–F": 1.86, "Na–F": 2.25}, "neighbours": {"Na": "6 F (2 at 2.25 and 4 at 2.49 Å)", "Be": "4 F (1 at 1.46, 1 at 1.57 and 2 at 1.59 Å) [BeF₄ tetrahedron, angles 104 to 116°]", "Ga": "6 F (2 at 1.86 and 4 at 1.90 Å) [GaF₆ octahedron]", "F1": "1 Be at 1.57 Å and 1 Ga at 1.86 Å", "F2": "1 Be at 1.46 Å and 1 Na at 2.25 Å", "F3": "1 Be at 1.59 Å, 1 Ga at 1.90 Å and 1 Na at 2.49 Å"}, "shortest_distances_of_other_pairs_Å": {"Be–Ga": 3.19, "Na–Be": 3.41, "Na–Ga": 3.47, "Be–Be": 3.8}, "lowest_mixture_of_other_formulas": [{"formula": "BeF2", "space_group": "P3_121", "share_of_atoms": 0.5, "formation_energy_eV_per_atom": -3.503, "structure_is_from": "the Materials Project"}, {"formula": "NaGaF4", "space_group": "Pbcn", "share_of_atoms": 0.5, "formation_energy_eV_per_atom": -2.979, "structure_is_by_analogy": true}], "energy_above_that_mixture_meV_per_atom": 39}, "notes_on_the_results": {"notes": ["Through its 6 F, Na shares edges with 2 Ga, and corners with 6 Be. Through its 4 F, Be shares corners with 3 Na and 3 Ga. Through its 6 F, Ga shares edges with 2 Na, and corners with 6 Be.", "No moments survive from a start with parallel spins.", "The band gap is indirect, from the zone-boundary point k = (0, 0, 0.5) to Γ. The least direct gap lies at Γ. Here k is in the reciprocal axes of the conventional cell."]}, "run_times": {"relaxation_and_ground_state": ["The learned potential PET-MAD, first guess at the structure, which DFT may not use (12 atoms): 20 s on 4 vCPUs (AMD EPYC).", "r²SCAN single point, 2 runs (12 atoms): 11 s (60 k-points, spin-polarised) and 29 s (288 k-points) on 4 vCPUs (Intel Xeon).", "r²SCAN relaxation (12 atoms, 60 k-points, 6 steps): 14 s on 4 vCPUs (Intel Xeon).", "r²SCAN single point with band energies (12 atoms, 60 k-points, bands at 126 k-points): 8 s on 16 vCPUs (Intel Xeon).", "r²SCAN single point with band energies (12 atoms, 60 k-points, bands at 20 k-points): 9 s on 4 vCPUs (Intel Xeon).", "Together these used 7.7 vCPU-minutes."]}}